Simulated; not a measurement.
{"formula": "Ag2InAlTe4", "space_group": "I-4", "property": "Raman spectrum", "method": {"name": "harmonic modes at Γ, from force constants by displacements in r²SCAN+rVV10, and Born charges and Raman tensors by perturbation theory in r²SCAN, with Placzek's formula for a powder's areas at 532 nm and 300 K, off resonance", "program": "The DFT code, with our own scripts for the modes, their symmetries and their areas", "known_error": "In our tests on 40 insulators, half of 110 measured Raman lines were met within 1.4%, and nine in ten within 7%; the line of largest area was the one that is measured strongest in 8 of 10 crystals (whose spectra we took from memory), and no efficiency was set against a measured one."}, "notes": ["Strongest means of largest area. Widths aren't calculated, and a narrow line may stand taller.", "Only a few kinds of bond are examined in naming a mode's motion, so it may also stretch others.", "The values leave out spin–orbit coupling.", "The remaining notes are on the crystal's structure and ground state.", "r²SCAN+rVV10 puts Cu's and Ag's filled d levels too high, so such a compound's gap is typically 0.6 to 1.1 eV too narrow, and can close.", "With spin–orbit coupling a gap in r²SCAN+rVV10 is usually too narrow, so it needn't be nearer the real one than the gap without."], "caution": "Some of these results are doubtful; see the notes after them.", "structure": {"cell": {"a": 6.407, "c": 12.401}, "sites": [["Ag", "2a", 0, 0, 0], ["Ag", "2c", 0, 0.5, 0.25], ["In", "2b", 0, 0, 0.5], ["Al", "2d", 0, 0.5, 0.75], ["Te", "8g", 0.2374, 0.2584, 0.8693]], "relaxed_in": "r²SCAN+rVV10", "starting_structure": "a calculated one, made by putting other elements into a structure from the Materials Project or the Crystallography Open Database and relaxing it with the learned potential PET-OMat"}, "values": {"lines_allowed_by_symmetry": 15, "strongest_line_cm-1": 126, "strongest_line_percent_of_area": 63, "strongest_line_efficiency_1e-9_per_cm_per_sr": 9600, "total_efficiency_1e-9_per_cm_per_sr": 15000, "lines": [{"frequency_cm-1": 27, "symmetry": "E", "area_percent_of_strongest": null, "kinetic_energy_and_motion": "Ag 53%, Te 41%"}, {"frequency_cm-1": 47, "symmetry": "B", "area_percent_of_strongest": null, "kinetic_energy_and_motion": "Ag 37%, Te 35%, In 26%"}, {"frequency_cm-1": 55, "symmetry": "B", "area_percent_of_strongest": 3, "kinetic_energy_and_motion": "Ag 64%, Te 31%"}, {"frequency_cm-1": 61, "symmetry": "E", "area_percent_of_strongest": 12, "kinetic_energy_and_motion": "Te 49%, In 24%, Ag 21%"}, {"frequency_cm-1": 111, "symmetry": "E", "area_percent_of_strongest": 12, "kinetic_energy_and_motion": "Ag 61%, Te 30%; stretches Ag–Te"}, {"frequency_cm-1": 121, "symmetry": "A", "area_percent_of_strongest": 4, "kinetic_energy_and_motion": "Te 100%; stretches Ag–Te"}, {"frequency_cm-1": 126, "symmetry": "B", "area_percent_of_strongest": 3, "kinetic_energy_and_motion": "Te 47%, Ag 39%; stretches Ag–Te"}, {"frequency_cm-1": 126, "symmetry": "A", "area_percent_of_strongest": 100, "kinetic_energy_and_motion": "Te 100%"}, {"frequency_cm-1": 131, "symmetry": "B", "area_percent_of_strongest": 9, "kinetic_energy_and_motion": "Te 62%, Ag 34%; stretches Ag–Te"}, {"frequency_cm-1": 135, "symmetry": "E", "area_percent_of_strongest": 10, "kinetic_energy_and_motion": "Te 60%, Ag 39%; stretches Ag–Te"}, {"frequency_cm-1": 143, "symmetry": "A", "area_percent_of_strongest": 2, "kinetic_energy_and_motion": "Te 100%"}, {"frequency_cm-1": 168, "symmetry": "E", "area_percent_of_strongest": 2, "kinetic_energy_and_motion": "In 50%, Te 49%"}, {"frequency_cm-1": 172, "symmetry": "B", "area_percent_of_strongest": 2, "kinetic_energy_and_motion": "Te 54%, In 44%"}, {"frequency_cm-1": 297, "symmetry": "B", "area_percent_of_strongest": "<1", "kinetic_energy_and_motion": "Al 88%; stretches Al–Te"}, {"frequency_cm-1": 304, "symmetry": "E", "area_percent_of_strongest": "<1", "kinetic_energy_and_motion": "Al 88%; stretches Al–Te"}], "optical_modes_by_where_symmetry_allows_them": {"Raman": "3A", "Raman and infrared": "6B + 6E"}, "mean_electronic_permittivity": 8.54}, "ground_state": {"method": "r²SCAN+rVV10", "program": "dft", "energy_above_hull_meV_per_atom": 0, "magnetic_order": "none"}, "notes_on_the_results": {"notes": ["Its lines under 50 cm⁻¹ aren't counted among the strongest, in the shares or in the efficiencies. They lie close to the laser's own line, and their areas go nearly as the inverse square of an unsure frequency. As calculated, and in percent of the strongest line above 50 cm⁻¹, those areas are 10 at 27 and under 1 at 47 cm⁻¹.", "In the vibration at 126 cm⁻¹, with the largest move of an atom taken as 0.1 Å, the first-order changes of length include +0.03 Å for Al–Te (2.63 Å long), −0.07 to −0.05 Å for Ag–Te (2.77 to 2.79 Å long) and +0.08 Å for In–Te (2.80 Å long).", "For the three strongest lines above 50 cm⁻¹, the sites with at least 15% of the kinetic energy are: Te (100%) in the A line at 126 cm⁻¹; Te (49%), In (24%) and Ag1 (17%) in the E line at 61 cm⁻¹; Ag2 (37%), Te (30%) and Ag1 (24%) in the E line at 111 cm⁻¹. An element's sites are numbered in the structure's order.", "With a least direct gap of only 1.09 eV in r²SCAN+rVV10, the Raman strengths are rough, and in our test a gap of 1.2 eV gave ZnO the wrong strongest line. They grow fast as a gap narrows, so any error in the gap shows in them, and a laser of 2.33 eV that is near the real gap, or above it, gives other strengths, by resonance.", "Polar modes are given at their transverse frequencies, with only the Raman area that is scattered within about 15 cm⁻¹ of those. Their longitudinal and oblique waves scatter at other frequencies, up to 314 cm⁻¹, and are left out of the lines, the total and the shares.", "A separate calculation of its harmonic spectrum, by frozen waves, found no imaginary mode at its own wavevectors."]}, "run_times": {"this_property": ["r²SCAN+rVV10 finite-difference Γ-point phonons with their ground state (8 atoms, 5×5×5 k-mesh): 96 s on 16 vCPUs (AMD EPYC).", "r²SCAN DFPT permittivity and Born charges with their ground state (8 atoms, 5×5×5 k-mesh, 7×7×7 k-mesh for the density and further k-points of its own for the field's response): 92 s on 16 vCPUs (AMD EPYC).", "r²SCAN DFPT Raman tensors and χ⁽²⁾ with their ground state (8 atoms, 4×4×4 k-mesh, 9×9×9 k-mesh for the density and further k-points of its own for the field's response): 10 min on 16 vCPUs (AMD EPYC).", "Together these used 3.6 vCPU-hours."]}}